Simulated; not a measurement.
{"reaction": "[CoF₂(H₂O)₄] + F⁻ ⇌ [CoF₃(H₂O)₃]⁻ + H₂O", "what": "Binding of F⁻, to give Co(II) with 3 × fluoride, at a net charge of −1", "ligand": {"name": "fluoride", "as_a_neutral_molecule": "HF", "SMILES_without_its_movable_protons,_and_with_its_donors_numbered": "[F-:1]"}, "about": "An equilibrium in water at 25 °C and infinite dilution, of the sort that decides what wet etches, cleans and polishes dissolve and keep in solution. A complex here has one central atom, and is given in its lowest form found, with whatever number of bound waters that has. Ions and ligands are crossed to fill series, so many of these species would really precipitate, polymerise or react further, or form too slowly to be seen, and none of that is considered.", "series": ["Binding of F⁻, to give M(II) with 3 × fluoride, at a net charge of −1", "Binding of L, with a charge of −1, to give Co(II) with 3 × L, at a net charge of −1", "Binding of F⁻, to give Co(II) with n × fluoride, at a net charge of +2 − n"], "method": {"solvent": "There are two models of the water, both inside a continuum. The fuller one gives each solute 12 explicit outer waters, beyond any that are bound to its centre. The other has no outer waters. The continuum has no hydrogen bonds, and hydrates small or highly charged ions too weakly, so without outer waters a reaction that neutralises charge is often too favourable by many powers of ten.", "structures": "The learned potential OrbMol-v2, with a cheap continuum and corrections from DFT, searched the number of bound waters, the donors, the protons' places, the shape and the conformation. The lowest forms were then relaxed in B3LYP-D4 by PySCF, in C-PCM water with SMD's radii, with def2-SVP on H to F, def2-TZVP on heavier atoms (less the main groups' f functions), and diffuse functions on N, chalcogens and halogens. They were ranked by their free energy in ωB97M-V, the main method, less 8 kJ/mol for each bound water, which is our estimate of its gain from outer waters. The lowest was given outer waters, as were any close second and any likely form with one or two more bound waters, which may last only among outer ones. The lowest of those was then taken, by that method and the potential's vibrations, or by DFT's own where those were in doubt. It's used in every method. The model with no outer waters uses the form from which that cluster was begun, which needn't be its own lowest. Except under its clusters, a species is described below as it is with no outer waters.", "outer_waters": "The learned potential searched about 250 arrangements of the outer waters on that form, and B3LYP-D4 relaxed the whole of the likeliest cluster in which the solute keeps its protons and ligands. Its vibrations are from one-sided differences of DFT's forces, less the potential's estimate of their anharmonic error. A solute X has the chemical potential of X(H₂O)₁₂, less that of (H₂O)₁₂ at a twelfth of the liquid's concentration. One minimum so stands for the liquid's many arrangements. Bound waters may come off as it relaxes, which leaves more than 12 outer ones, and those further ones are subtracted at water's own chemical potential. The solute's conformation isn't searched again among the waters, so it may keep an inner hydrogen bond that they would really open. A free ligand, or an ion with only water's ligands, usually has the mean of two or three independent searches. Any CCSD(T) value with outer waters is ωB97M-V's, plus what CCSD(T) changes in the reaction without them, in which each proton is for this counted as H₃O⁺ less H₂O. There is none if a species has another form among the waters.", "free_energies": "All methods share the terms for nuclear motion: a rigid rotor with B3LYP-D4's unscaled harmonic vibrations, from differences of its forces, with Grimme's free-rotor entropy for modes under about 100 cm⁻¹. Small imaginary wavenumbers, which waters' nearly free turns often give, count as real. The terms include the spin's multiplicity and the symmetry number, which for a complex and its clusters is that of its donors on the nearest ideal polyhedron, halved if it's chiral and its ligand isn't. A linear complex has the whole molecule's, if that is larger. Other forms, conformers and orbital degeneracy aren't counted. Solutes are at 1 mol/L, and water is the pure liquid.", "stand_ins": "So it searched again, with a closed-shell element standing in for the centre, for the forms and outer waters of [CoF₃(H₂O)₂]⁻. DFT relaxed both results with the real element, and the second was taken if it was clearly lower or a new form.", "energies": "Final energies are single points by PySCF, in the def2-TZVPD basis with density fitting, in SMD's continuum of water at 25 °C, with SMD18's radii for Br and I and at least 2 Å for each metal. Elements past Kr have def2's scalar-relativistic core potentials, and there is no other relativity, no spin–orbit coupling and no counterpoise correction. The second continuum is C-PCM, with 1.2 times the van der Waals radii (1.32 Å for H, and at least 2.4 Å for metals) and no surface tensions. The values in a vacuum are on the same structures. There most ions with two or more negative charges don't bind their last electrons, which only the basis holds in. Open shells are unrestricted. Several fillings of the centre's open shell were tried where its levels lie close.", "water": "With outer waters, a water molecule's chemical potential is the step from (H₂O)₁₂ to (H₂O)₁₃, by the means of about 16 searches of each. Without them, it's that of one molecule in the continuum, at 55.34 mol/L.", "properties": "Charges, spins and Wiberg's bond orders are of ωB97M-V's orbitals in SMD, in intrinsic atomic orbitals that are built on the free atoms' Hartree–Fock orbitals. The frontier levels are that calculation's too, where the lowest empty one is often a diffuse state, and the dipole is about the centre of mass.", "tests": "Of 464 species that were searched again with twice the starts, 13 came out over 14 kJ/mol lower with outer waters, which is 2.5 powers of ten in a constant, and 13 as much higher. The largest fall was 25 kJ/mol. Of 925 searches of outer waters on ions that had several, 1 ended over 25 kJ/mol above their middle one, or the lower of two. Such a stray is left out, but wouldn't be noticed in a complex with a ligand, which nearly always has only one. In 189 reactions with no outer waters, ωB97M-V/def2-QZVPPD was 2.9 kJ/mol from the main method on average (4.2% of their free energies' mean size). In 189 reactions with no outer waters, ωB97M-V by Psi4 was 0.9 kJ/mol from the main method on average (1.3% of their free energies' mean size).", "runs": "The runs below include those on rival forms, whose warnings needn't apply to the forms that are used."}, "results": [{"model": "with 12 outer waters", "equation": "[CoF₂(H₂O)₄] + F⁻ ⇌ [CoF₃(H₂O)₃]⁻ + H₂O", "known_error": "Against 553 binding constants that were measured, or follow from measured constants, ωB97M-V's values with 12 outer waters were 2.5 powers of ten off on average (50% of their mean size), with a mean error of +1.8. The other methods' average misses were: PBE0-D3(BJ) 3.3, r²SCAN-D4 2.9, CCSD(T) 2.5 (on 131). Between like-charged cases that differ only in the ion or the ligand, the 2741 changes were off by 67% of their measured mean size, and 92% of the 1754 of a power of ten or more had the right sign. Within one oxidation state, the 2708 changes were off by 67% of their measured mean size, and 92% of the 1736 of a power of ten or more had the right sign. The check of ωB97M-V, whose marks were 2 powers of ten, 50% and 85%, was missed. For the 270 with a ligand that we class, like this one, as binding by one donor, the mean error was +0.3, with a standard deviation of 1.9. For the 16 with this case's charges, the mean error was −0.1, with a standard deviation of 2.0. For the 52 with this ion, the mean error was +2.8, with a standard deviation of 2.4. For the 44 with this ligand, the mean error was +0.1, with a standard deviation of 1.5.", "scatter": "Independent searches of one solute's outer waters scatter by about 6 kJ/mol, which here is a standard deviation of about 1.5 in the value.", "log₁₀ K of binding": {"ωB97M-V": 2.4, "PBE0-D3(BJ)": 1.5, "r²SCAN-D4": 2.1}, "agreement": "The 3 methods agree in sign, and span 0.9, or 37% of ωB97M-V's value. They share the structures and the model of the water, whose errors aren't in that spread."}, {"model": "with no outer waters", "equation": "[CoF₂(H₂O)₄] + F⁻ ⇌ [CoF₃(H₂O)₂]⁻ + 2 H₂O", "known_error": "Against 553 binding constants that were measured, or follow from measured constants, ωB97M-V's values with no outer waters were 9.3 powers of ten off on average (185% of their mean size), with a mean error of +9.3. The other methods' average misses were: PBE0-D3(BJ) 10.0, r²SCAN-D4 10.1, LC-ωPBE-D3(BJ) 10.4, CCSD(T) 9.1 (on 188). Between like-charged cases that differ only in the ion or the ligand, the 2741 changes were off by 121% of their measured mean size, and 93% of the 1754 of a power of ten or more had the right sign. Within one oxidation state, the 2708 changes were off by 120% of their measured mean size, and 93% of the 1736 of a power of ten or more had the right sign. The check of ωB97M-V, whose marks were 2 powers of ten, 50% and 85%, was missed. For the 270 with a ligand that we class, like this one, as binding by one donor, the mean error was +6.9, with a standard deviation of 5.1. For the 16 with this case's charges, the mean error was +8.7, with a standard deviation of 4.2. For the 52 with this ion, the mean error was +7.8, with a standard deviation of 5.1. For the 44 with this ligand, the mean error was +14.4, with a standard deviation of 3.7.", "log₁₀ K of binding": {"ωB97M-V": 10.2, "PBE0-D3(BJ)": 11.3, "r²SCAN-D4": 11.4, "LC-ωPBE-D3(BJ)": 11.0}, "agreement": "The 4 methods agree in sign, and span 1.2, or 12% of ωB97M-V's value. They share the structures and the model of the water, whose errors aren't in that spread.", "in_another_continuum": {"ωB97M-V in C-PCM": 10.1}}], "free_energy's_parts_kJ_per_mol": {"ωB97M-V energy in a vacuum": -163.5, "ωB97M-V SMD solvation": 137.2, "B3LYP-D4 nuclear motion, with spin and symmetry": -32.0, "total with no outer waters": -58.2, "ωB97M-V change to the model with outer waters": 44.7, "total with 12 outer waters": -13.6}, "species": [{"species": "[CoF₂(H₂O)₄]", "spin": "quartet", "spins_tried": ["quartet"], "ωB97M-V_⟨S²⟩": 3.754, "coordination_number": 6, "shape": "octahedral", "opposite_each_other": ["F and F", "H₂O and H₂O", "H₂O and H₂O"], "bonds_to_the_centre": [{"donor": "F", "B3LYP-D4_lengths_Å": [1.96, 1.968], "ωB97M-V_bond_orders": [0.23, 0.22]}, {"donor": "H₂O", "B3LYP-D4_lengths_Å": [2.197, 2.197, 2.205, 2.206], "ωB97M-V_bond_orders": [0.13, 0.13, 0.13, 0.13]}], "ωB97M-V_charges_e": {"Co": 1.44, "F, on average": -0.85, "H₂O, on average": 0.07}, "ωB97M-V_spin_on_the_centre": 2.8, "most_positive_proton": {"on": "O", "ωB97M-V_charge_e": 0.426, "B3LYP-D4_bond_length_Å": 0.971}, "ωB97M-V_levels_eV": {"highest filled": -9.206, "lowest empty": 0.614}, "ωB97M-V_dipole_D": 6.19, "ωB97M-V_SMD_solvation_energy_kJ_per_mol": -172.2, "B3LYP-D4_zero_point_energy_kJ_per_mol": 261.0, "symmetry_number": 8, "searched": {"relaxations by the learned potential": 396, "constitutions ranked by DFT": 21, "forms that DFT began to relax": 14}, "other_forms": [{"form": "[CoF₂(H₂O)₃]", "spin": "quartet", "shape": "trigonal bipyramidal", "donors": {"F": 2, "H₂O": 3}, "free_energy_above_it_with_no_outer_waters_kJ_per_mol": {"ωB97M-V": 3.7, "PBE0-D3(BJ)": -2.2, "r²SCAN-D4": 3.1, "LC-ωPBE-D3(BJ)": -3.8}}, {"form": "[CoF₂(H₂O)₂]", "spin": "quartet", "shape": "tetrahedral", "donors": {"F": 2, "H₂O": 2}, "free_energy_above_it_with_no_outer_waters_kJ_per_mol": {"ωB97M-V": 4.8, "PBE0-D3(BJ)": -6.1, "r²SCAN-D4": 6.3, "LC-ωPBE-D3(BJ)": -8.4}}], "its_clusters_with_outer_waters": [{"hydrogen_bonds_given_to_the_outer_waters": 8, "hydrogen_bonds_taken_from_them": 9, "ωB97M-V_charge_on_them_e": -0.02, "B3LYP-D4_bonds_to_the_centre_Å": {"F": [2.035, 2.085], "H₂O": [2.142, 2.155, 2.16, 2.18]}, "ωB97M-V_chemical_potential_less_that_with_no_outer_waters_kJ_per_mol": -48.9}]}, {"species": "F⁻", "spin": "singlet", "ωB97M-V_most_negative_donor's_charge_e": -1.0, "ωB97M-V_levels_eV": {"highest filled": -10.196, "lowest empty": 3.901}, "ωB97M-V_dipole_D": 0.0, "ωB97M-V_SMD_solvation_energy_kJ_per_mol": -358.7, "B3LYP-D4_zero_point_energy_kJ_per_mol": 0.0, "symmetry_number": 1, "its_clusters_with_outer_waters": [{"hydrogen_bonds_given_to_the_outer_waters": 0, "hydrogen_bonds_taken_from_them": 5, "ωB97M-V_charge_on_them_e": -0.36, "ωB97M-V_chemical_potential_less_that_with_no_outer_waters_kJ_per_mol": -73.5}, {"hydrogen_bonds_given_to_the_outer_waters": 0, "hydrogen_bonds_taken_from_them": 4, "ωB97M-V_charge_on_them_e": -0.35, "ωB97M-V_chemical_potential_less_that_with_no_outer_waters_kJ_per_mol": -68.4}, {"hydrogen_bonds_given_to_the_outer_waters": 0, "hydrogen_bonds_taken_from_them": 4, "ωB97M-V_charge_on_them_e": -0.33, "ωB97M-V_chemical_potential_less_that_with_no_outer_waters_kJ_per_mol": -70.5}]}, {"species": "[CoF₃(H₂O)₂]⁻", "spin": "quartet", "spins_tried": ["quartet"], "ωB97M-V_⟨S²⟩": 3.754, "coordination_number": 5, "shape": "trigonal bipyramidal", "opposite_each_other": ["H₂O and H₂O"], "bonds_to_the_centre": [{"donor": "F", "B3LYP-D4_lengths_Å": [1.938, 1.943, 1.945], "ωB97M-V_bond_orders": [0.25, 0.24, 0.24]}, {"donor": "H₂O", "B3LYP-D4_lengths_Å": [2.172, 2.313], "ωB97M-V_bond_orders": [0.14, 0.1]}], "ωB97M-V_charges_e": {"Co": 1.44, "F, on average": -0.85, "H₂O, on average": 0.06}, "ωB97M-V_spin_on_the_centre": 2.78, "most_positive_proton": {"on": "O", "ωB97M-V_charge_e": 0.429, "B3LYP-D4_bond_length_Å": 0.971}, "ωB97M-V_levels_eV": {"highest filled": -9.064, "lowest empty": 0.815}, "ωB97M-V_dipole_D": 5.07, "ωB97M-V_SMD_solvation_energy_kJ_per_mol": -332.1, "B3LYP-D4_zero_point_energy_kJ_per_mol": 136.6, "symmetry_number": 6, "searched": {"relaxations by the learned potential": 880, "constitutions ranked by DFT": 31, "forms that DFT began to relax": 33}, "other_forms": [{"form": "[CoF₃(H₂O)]⁻", "spin": "quartet", "shape": "tetrahedral", "donors": {"F": 3, "H₂O": 1}, "free_energy_above_it_with_no_outer_waters_kJ_per_mol": {"ωB97M-V": -8.8, "PBE0-D3(BJ)": -13.7, "r²SCAN-D4": -5.1, "LC-ωPBE-D3(BJ)": -14.8}}, {"form": "[CoF₃(H₂O)₃]⁻", "spin": "quartet", "shape": "octahedral", "donors": {"F": 3, "H₂O": 3}, "free_energy_above_it_with_no_outer_waters_kJ_per_mol": {"ωB97M-V": 16.2, "PBE0-D3(BJ)": 21.0, "r²SCAN-D4": 15.6, "LC-ωPBE-D3(BJ)": 25.3}}], "B3LYP-D4_harmonic_wavenumbers_cm⁻¹": "37i 76 82 92 108 127 139 161 181 192 264 393 411 417 424 444 454 532 1578 1583 3744 3754 3820 3828", "B3LYP-D4_atoms_Å": "Co 0.000 0.000 0.000; F -0.042 1.900 0.413; F -1.677 -0.897 -0.399; F 1.699 -0.799 -0.482; O 0.071 -0.753 2.036; O -0.231 0.796 -2.159; H -0.727 -0.555 2.554; H -1.120 0.466 -2.370; H 0.806 -0.403 2.565; H -0.367 1.730 -1.929", "forms_compared_with_outer_waters": {"about": "Each is from its own search, and as DFT left it. Their free energies are by ωB97M-V and the learned potential's vibrations, and are unsure by about 10 kJ/mol. ", "forms": [{"form": "[CoF₃(H₂O)₃]⁻", "spin": "quartet", "shape": "octahedral", "donors": {"F": 3, "H₂O": 3}, "free_energy_kJ_per_mol": 0}, {"form": "[CoF₃(H₂O)₂]⁻", "spin": "quartet", "shape": "trigonal bipyramidal", "donors": {"F": 3, "H₂O": 2}, "free_energy_kJ_per_mol": 35}, {"form": "[CoF₃(H₂O)]⁻", "spin": "quartet", "shape": "tetrahedral", "donors": {"F": 3, "H₂O": 1}, "free_energy_kJ_per_mol": 36}]}, "its_clusters_with_outer_waters": [{"its_form_in_this_cluster": {"form": "[CoF₃(H₂O)₃]⁻", "spin": "quartet", "shape": "octahedral", "donors": {"F": 3, "H₂O": 3}}, "hydrogen_bonds_given_to_the_outer_waters": 6, "hydrogen_bonds_taken_from_them": 9, "ωB97M-V_charge_on_them_e": -0.26, "B3LYP-D4_bonds_to_the_centre_Å": {"F": [2.069, 2.079, 2.079], "H₂O": [2.145, 2.155, 2.176]}, "ωB97M-V_chemical_potential_less_that_with_no_outer_waters_kJ_per_mol": -93.2}], "the_first_cluster's_B3LYP-D4_atoms_Å": "Co 0.000 0.000 0.000; F -0.535 1.841 -0.804; F -0.142 -0.987 -1.814; F 0.593 -1.787 0.880; O -2.070 -0.467 0.377; O 0.050 0.950 1.958; O 2.040 0.621 -0.231; H -2.602 0.322 0.115; H -2.362 -1.161 -0.260; H 0.735 0.530 2.519; H 0.296 1.897 1.848; H 2.733 0.135 0.279; H 2.374 0.660 -1.158; O 2.091 -1.985 -2.782; H 1.207 -1.665 -2.471; H 2.469 -2.383 -1.967; O -3.188 1.780 -0.801; H -3.410 1.313 -1.637; H -2.219 1.952 -0.877; O 2.867 0.602 -2.857; H 2.702 -0.376 -2.933; H 3.810 0.736 -3.035; O 1.825 -0.908 3.031; H 1.679 -1.405 3.850; H 1.337 -1.397 2.319; O 2.754 -2.872 -0.204; H 1.906 -2.544 0.191; H 2.801 -3.814 0.016; O -2.573 -2.107 -1.802; H -1.632 -1.838 -1.913; H -3.060 -1.422 -2.306; O 3.947 -0.786 1.213; H 3.381 -0.835 2.013; H 3.737 -1.619 0.736; O -3.511 0.245 -3.125; H -4.159 0.380 -3.832; H -2.617 0.359 -3.547; O -0.947 0.318 -3.995; H -0.640 -0.213 -3.221; H -0.454 1.160 -3.873; O -1.081 -3.853 0.779; H -0.465 -3.084 0.840; H -0.841 -4.418 1.527; O 0.358 3.524 1.017; H 0.045 3.006 0.234; H 1.268 3.778 0.804; O 0.702 2.412 -3.104; H 1.500 1.845 -3.082; H 0.270 2.252 -2.231"}], "run_times": ["a search by a learned potential (OrbMol-v2, with a cheap continuum), with single points by B3LYP-D4 in C-PCM water in PySCF, 5 runs (3 to 15 atoms): 18 to 156 s each on 8 vCPUs (AMD EPYC).", "relaxation of the likeliest forms by B3LYP-D4 in C-PCM water, in PySCF, 7 runs (10 to 15 atoms): 177 to 1,042 s each on 8 vCPUs (AMD EPYC, Intel Xeon).", "a search by a learned potential (OrbMol-v2, with a cheap continuum), with single points and forces by B3LYP-D4 in C-PCM water in PySCF, 2 runs (13 to 15 atoms): 217 to 298 s each on 8 vCPUs (AMD EPYC, Intel Xeon).", "relaxation of the likeliest forms by B3LYP-D4 in C-PCM water, in PySCF, 2 runs (3 to 7 atoms): 17 to 422 s each on 4 vCPUs (AMD EPYC).", "vibrations by B3LYP-D4 in C-PCM water, in PySCF, 4 runs (3 to 10 atoms): 5 to 231 s each on 4 vCPUs (AMD EPYC, Intel Xeon).", "def2-TZVPD single points in PySCF, in four functionals in SMD water, and in ωB97M-V also in C-PCM and a vacuum, 14 runs (1 to 15 atoms): 8 to 456 s each on 4 vCPUs (AMD EPYC, Intel Xeon).", "vibrations by B3LYP-D4 in C-PCM water, in PySCF, 3 runs (12 to 15 atoms): 139 to 192 s each on 16 vCPUs (AMD EPYC, Intel Xeon).", "a search of outer waters by a learned potential (OrbMol-v2, with a cheap continuum), 8 runs (37 to 51 atoms): 409 to 945 s each on 32 vCPUs (AMD EPYC).", "relaxation with outer waters by B3LYP-D4 in C-PCM water, in PySCF, 12 runs (37 to 51 atoms): 219 to 2,441 s each on 16 vCPUs (AMD EPYC, Intel Xeon).", "vibrations with outer waters by B3LYP-D4 in C-PCM water, in PySCF, 9 runs (37 to 51 atoms): 590 to 1,832 s each on 32 vCPUs (AMD EPYC).", "def2-TZVPD single points in PySCF, in three functionals in SMD water, 5 runs (43 to 51 atoms): 785 to 1,150 s each on 16 vCPUs (AMD EPYC, Intel Xeon).", "single point by B3LYP-D4 in C-PCM water, in PySCF (1 atoms): 10 s on 4 vCPUs (AMD EPYC).", "def2-TZVPD single points in PySCF, in three functionals in SMD water, 3 runs (37 atoms): 510 to 528 s each on 8 vCPUs (AMD EPYC).", "a search by a learned potential (OrbMol-v2, with a cheap continuum and a closed-shell stand-in for the centre), with single points by B3LYP-D4 in C-PCM water in PySCF (10 atoms): 72 s on 8 vCPUs (AMD EPYC).", "a search by a learned potential (OrbMol-v2, with a cheap continuum and a closed-shell stand-in for the centre), with single points and forces by B3LYP-D4 in C-PCM water in PySCF (13 atoms): 157 s on 8 vCPUs (Intel Xeon).", "a search for forms with more bound waters by a learned potential (OrbMol-v2, with a cheap continuum), with single points by B3LYP-D4 in C-PCM water in PySCF (13 atoms): 73 s on 8 vCPUs (Intel Xeon).", "a search of outer waters by a learned potential (OrbMol-v2, with a cheap continuum), with a closed-shell stand-in for the centre, 4 runs (43 to 49 atoms): 877 to 1,347 s each on 32 vCPUs (AMD EPYC)."]}